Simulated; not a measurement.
{"formula": "KLiNpCl5", "space_group": "C2/c", "property": "effective masses", "method": {"name": "r²SCAN+rVV10 without spin–orbit coupling or phonons, as the bare bands' conductivity masses, averaged over each edge's carriers at 300 K", "program": "The DFT code and BoltzTraP2 26.3.1"}, "notes": ["A carrier's mass is the harmonic mean over directions.", "The distance to the next band is the least at one k-point, among the states within 0.1 eV of the edge.", "A density-of-states mass is that of one band with both spins which would hold as many carriers.", "The moments are held in their order, which a real crystal may have lost at 300 K. Another order, even of nearly the same energy, can halve or double a heavy mass.", "Values are capped at 50 mₑ. A heavier mass is only rough, and the interpolation's noise can make it far too light.", "In reality an actinide's 5f bands are much changed by spin–orbit coupling and by correlation, which are left out, so the figures for any edge that is made of them are only a rough guide.", "Coordinates of k are in the reciprocal axes of the conventional cell.", "The remaining notes are on the crystal's structure and ground state.", "A partly filled 5f shell has several states in r²SCAN, and a calculation can end in one that is up to 0.1 eV per atom above the lowest, with another gap and another ranking of the magnetic orders.", "The ground state's moments on neptunium are the spins alone, without the orbital moments that spin–orbit coupling brings. The real moments on neptunium, and their order, may be quite different, or they may vanish.", "r²SCAN puts the filled 5f levels of neptunium too high and the empty ones too low, so the real gap may be much wider than r²SCAN's, as it was by 1.5 to 2 eV in our tests of three dioxides.", "With spin–orbit coupling a gap in r²SCAN+rVV10 is usually too narrow, so it needn't be nearer the real one than the gap without.", "r²SCAN+rVV10 can choose the wrong magnetic order, or give one to a crystal that really has none."], "caution": "Some of these results are doubtful; see the notes after them.", "structure": {"cell": {"a": 8.677, "b": 11.95, "c": 9.739, "beta": 112}, "sites": [["K", "4e", 0, 0.3626, 0.25], ["Li", "4e", 0, 0.6861, 0.25], ["Np", "4a", 0, 0, 0], ["Cl", "4e", 0, 0.1048, 0.25], ["Cl", "8f", 0.1289, 0.1998, 0.6285], ["Cl", "8f", 0.1794, 0.432, 0.9435]], "relaxed_in": "r²SCAN+rVV10", "starting_structure": "a calculated one from the Alexandria database"}, "values": {"electron_mass_mₑ": "over 50", "electron_masses_by_direction_mₑ": {"along c": 46, "normal to the bc plane": "over 50", "along b": "over 50"}, "electron_density_of_states_mass_mₑ": 20, "effective_density_of_conduction_states_at_300_K_per_cm3": 2.3e+21, "conduction_bottom_at": "zone-boundary point k = (0, 1, 0)", "distance_to_the_next_conduction_band_of_its_spin_eV": 0.0, "distance_to_the_conduction_bottom_of_the_other_spin_eV": 0.77, "hole_mass_mₑ": 10, "hole_masses_by_direction_mₑ": {"at 2° from c": 3.7, "at 2° from the normal to the bc plane": 50, "along b": "over 50"}, "hole_density_of_states_mass_mₑ": 6.5, "effective_density_of_valence_states_at_300_K_per_cm3": 4.2e+20, "valence_top_at": "Γ", "distance_to_the_next_valence_band_of_its_spin_eV": 0.0, "distance_to_the_valence_top_of_the_other_spin_eV": 2.89}, "ground_state": {"method": "r²SCAN+rVV10", "program": "dft", "energy_above_hull_meV_per_atom": 85, "magnetic_order": "ferromagnetic", "kind_of_order_is_decided_in_this_method": false}, "notes_on_the_results": {"notes": ["Electrons, whose edge lies at the zone-boundary point k = (0, 1, 0): 45.8 mₑ along c, 290 normal to the bc plane and 410 along b, with a harmonic mean of 110. Their density-of-states mass, that of one band with both spins which would hold as many carriers as all their valleys do, is 20.4 mₑ. At the edge's own wavevector, the next band of its spin lies 0.01 eV higher. Among the states within 0.1 eV of the edge, that vertical distance falls to zero. The other spin's edge lies about 0.77 eV higher.", "Holes, whose edge lies at Γ: 3.69 mₑ at 2° from c, 49.5 at 2° from the normal to the bc plane and 260 along b, with a harmonic mean of 10.2. Their density-of-states mass, that of one band with both spins which would hold as many carriers as all their valleys do, is 6.49 mₑ. At the edge's own wavevector, the next band of its spin lies 0.11 eV lower. Among the states within 0.1 eV of the edge, that vertical distance falls to zero. The other spin's edge lies about 2.89 eV lower.", "HSE06 puts the conduction bottom near k = (0.67, 0, −0.67), so the electrons' masses may differ from these.", "The gap of these bands, 1.79 eV, is well under HSE06's, 3.65, so their edges may be other states than the real ones, or have other shapes.", "The remaining notes are on the crystal's structure and ground state.", "The magnetic order is undecided, since the lowest states are too close to rank with confidence."], "on_the_method": {"known_error": "We have no test on magnets or on bands as narrow as its electrons' and holes', whose masses depend strongly on the functional, and whose real carriers often hop as small polarons."}}, "run_times": {"this_property": ["r²SCAN+rVV10 single point with band energies, 6 runs (16 atoms, 96 k-points, spin-polarised): from 3.9 min (bands at 39 k-points) to 6.8 min (bands at 320 k-points) on 16 vCPUs (Intel Xeon), summing to 33 min.", "BoltzTraP2, band interpolation and Boltzmann transport (16 atoms, 14 bands, 367 irreducible k-points): 7 s on 4 vCPUs (AMD EPYC).", "Together these used 8.9 vCPU-hours."]}}